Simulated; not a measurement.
{"property": "how strain changes a hop's barrier", "host": "zinc-blende AlAs", "formula": "AlAs", "defect": "Te on a site of As paired with a vacancy of As", "symbol": "Te_As–v_As", "method": "Plane-wave PAW DFT, in a supercell of 256 sites with one k-point away from Γ, Gaussian smearing of 0.01 eV and no symmetry, at 0 K and without vibrations, dispersion or spin–orbit coupling. The starts are the lowest form and the highest saddle of the lowest path for long-range travel that a search with elastic bands had found in r²SCAN, without strain and with an older build. That path keeps the vacancy within 5.6 Å of the guest. r²SCAN relaxed the atoms to 0.005 eV/Å without strain, and to 0.01 at each strain of the series. The saddle, to twice those forces, came from a minimum-mode search that tested its curvature and order once but not its ends, and was mostly followed by relaxations across that mode and our own Newton steps along it. HSE06 and PBEsol each moved the atoms again, without strain. Each method has its own lattice and elastic constants, and its cutoff's middle is 450 eV in r²SCAN, 390 eV in HSE06 and 390 eV in PBEsol. Each relaxed cell was searched for lower electronic states. A strained one starts from the unstrained structure and magnetic order, so another form may come lower under strain. Dipoles come from the stress less the perfect supercell's, averaged over the defect's own symmetry.", "known_error": "This kind missed its check against measurements. The main methods missed five measured migration volumes, all small, by 93% of their mean size on average. Only one was in a host with a gap, germanium, where r²SCAN has the right sign but over twice the size. No saddle's anisotropy was checked. A migration volume can depend on the supercell's size, mostly in oxides and Ge. In r²SCAN a larger supercell changed 13 of 77 migration volumes by over 10% and 0.5 Å³, with a median of 19% among those. Ten of them were among the 32 in oxides, and two among the five in Ge.", "definitions": "Strain and stress are positive in tension. The conventional cell's a lies along x and its b in the plane of x and y, and tensors are listed as xx, yy, zz, yz, xz and xy. The elastic dipole is minus the formation energy's slope in the strain, with the atoms' chemical potentials fixed. The relaxation volume is that energy's slope in the pressure, where 1 Å³ is 6.24 meV/GPa. It's the crystal's change of volume at a fixed number of sites. An atom's listed neighbours are only its nearest, and may leave out bonds that are over about a tenth longer. So these volumes and the series leave out the new site that a vacancy's atom may take elsewhere, which its formation volume and enthalpy would include. The barrier is the saddle's energy over the lowest form's, which needn't lie beside it, and leaves out the defect's formation. The migration dipole is the saddle's less the mean over the lowest form's orientations, and a positive migration volume means that pressure raises the barrier. Under biaxial strain the crystal is a film on the named plane with a free face, and under uniaxial stress a bar along the named direction with free sides, both by linear elasticity. Slopes are for the printed orientation under each equivalent plane or direction. The series takes at each sign the one that lowers the energy most, as if the defect could turn, and does so for the form and the saddle separately, so it gives the easiest copy of this hop, which needn't be enough for long-range travel. The barrier's slopes hold only while a strain splits the lowest form's orientations by less than kT.", "notes": ["Another saddle on the path lay within 0.15 eV of this one, and could become the highest under strain.", "This charge needn't be the stable one at a given Fermi level."], "host_crystal": {"space_group": "F-43m", "a_b_c_Å": {"r²SCAN": [5.679, 5.679, 5.679], "HSE06": [5.683, 5.683, 5.683], "PBEsol": [5.674, 5.674, 5.674]}, "volume_per_atom_Å3": {"r²SCAN": 22.89, "HSE06": 22.94, "PBEsol": 22.84}, "bulk_modulus_GPa": {"r²SCAN": 76, "HSE06": 76, "PBEsol": 72}, "elastic_constants_in_r²SCAN_GPa": {"C11": 116, "C12": 55, "C44": 58}, "band_gap_eV": {"r²SCAN": 1.81, "HSE06": 2.09, "PBEsol": 1.34}, "gap_under_pressure_meV_per_GPa": {"r²SCAN": -19.6, "HSE06": -21.4, "PBEsol": -23.3}}, "lowest_form": {"charge": 0, "net_spin_μB": 0, "structure_in_r²SCAN": {"point_group_within_0.04_Å": "m", "in_words": "One Te has 3 Al at 2.68 to 2.73 Å and 1 Al at 3.08 Å, and lies 0.30 Å from a site of As, which in the perfect crystal has 4 neighbours at a mean 2.46 Å. A site of As, which in the perfect crystal has 4 neighbours at a mean 2.46 Å, is empty, with 3 Al at 2.00 to 2.09 Å and 1 Al at 2.29 Å from its middle. The host's other largest moves are Al by 0.95 Å, Al by 0.55 Å, Al by 0.55 Å and Al by 0.41 Å.", "nearest_atoms_Å": ["Te 1.32 -1.32 -0.04", "Al -0.55 0.55 -1.63", "Al -0.28 2.34 1.54", "Al -2.34 0.28 1.54", "Al -2.48 2.48 -1.55", "Al 2.99 0.00 1.57", "Al 0.00 -2.99 1.57", "Al 2.96 -2.96 -1.47"]}, "Bader_charges_and_volumes_in_r²SCAN": "Te -1.41 e and 44.2 Å³; the perfect host's Al +2.11 e and 7.2 Å³; the perfect host's As -2.11 e and 38.6 Å³", "elastic_dipole_eV": {"r²SCAN": [-9.7, -9.7, 2.6, -1.8, 1.8, -1.4], "HSE06": [-10.5, -10.5, 2.1, -1.6, 1.6, -1.4], "PBEsol": [-10.7, -10.7, 0.1, -1.4, 1.4, -1.3]}, "relaxation_volume_Å3": {"r²SCAN": -11.9, "HSE06": -13.4, "PBEsol": -15.9}}, "saddle": {"charge": 0, "net_spin_μB": 0, "structure_in_r²SCAN": {"point_group_within_0.04_Å": "1", "in_words": "One Te has 4 Al at 2.66 to 2.76 Å, and lies on a site of As, which in the perfect crystal has 4 neighbours at a mean 2.46 Å. One As lies between the sites, with 1 Al at 2.41 Å and 2 Al at 2.58 Å. A site of As, which in the perfect crystal has 4 neighbours at a mean 2.46 Å, is empty, with 1 Al at 1.85 Å and 3 Al at 2.30 to 2.34 Å from its middle. A site of As, which in the perfect crystal has 4 neighbours at a mean 2.46 Å, is empty, with 1 Al at 2.05 Å, 1 Al at 2.20 Å, 1 Al at 2.45 Å and 1 Al at 3.39 Å from its middle. The host's other largest moves are Al by 1.04 Å, Al by 0.42 Å, Al by 0.41 Å and Al by 0.37 Å.", "nearest_atoms_Å": ["As -0.20 0.54 -1.08", "Te 0.97 -1.11 2.29", "Al -1.27 -0.25 0.93", "Al 2.31 2.84 0.54", "Al 2.26 0.39 -1.87", "Al -3.02 -2.29 0.97", "Al -2.92 0.26 -2.12", "Al -0.38 -2.16 -2.16", "Al -0.53 2.91 -2.06", "Al -0.49 -2.70 3.86", "Al 2.52 -2.63 0.73", "Al 2.57 0.42 3.79"]}, "elastic_dipole_eV": {"r²SCAN": [-7.2, -13.3, 5.6, -4.4, -3.0, -1.7], "HSE06": [-8.5, -14.2, 4.4, -4.3, -3.0, -1.6], "PBEsol": [-9.2, -14.7, 2.2, -4.1, -2.9, -1.0]}, "relaxation_volume_Å3": {"r²SCAN": -10.6, "HSE06": -12.9, "PBEsol": -16.1}}, "hop": {"largest_moves_between_its_ends": "As by (-1.7, -1.4, -0.7) Å", "barrier_eV": {"r²SCAN": 2.56, "HSE06": 2.54, "PBEsol": 2.11}, "migration_dipole_eV": {"r²SCAN": [-1.5, -7.7, 11.2, -4.4, -3.0, -1.7], "HSE06": [-2.2, -7.8, 10.8, -4.3, -3.0, -1.6], "PBEsol": [-2.1, -7.5, 9.3, -4.1, -2.9, -1.0]}, "migration_volume_Å3": {"r²SCAN": 1.4, "HSE06": 0.5, "PBEsol": -0.3}, "slopes_of_the_barrier": {"meV_per_%_of_biaxial_strain": {"(0 0 1)": {"r²SCAN": 199, "HSE06": 203, "PBEsol": 190}, "(0 1 0)": {"r²SCAN": -169, "HSE06": -160, "PBEsol": -148}, "(1 0 0)": {"r²SCAN": -49, "HSE06": -50, "PBEsol": -39}}, "meV_per_%_of_strain_under_uniaxial_stress": {"[1 1 0]": {"r²SCAN": 115, "HSE06": 115, "PBEsol": 103}, "[1 -1 0]": {"r²SCAN": 81, "HSE06": 83, "PBEsol": 82}, "[1 0 -1]": {"r²SCAN": -114, "HSE06": -109, "PBEsol": -102}, "[0 1 1]": {"r²SCAN": 20, "HSE06": 20, "PBEsol": 23}, "[0 1 -1]": {"r²SCAN": -69, "HSE06": -69, "PBEsol": -60}, "[1 0 1]": {"r²SCAN": -53, "HSE06": -48, "PBEsol": -43}}}, "classical_rates_with_an_assumed_prefactor_of_1e13_per_s": {"at_400_°C": {"log10_of_hops_per_s": {"r²SCAN": -6.2, "HSE06": -6.0, "PBEsol": -2.8}, "factor_at_1_GPa_of_pressure": {"r²SCAN": 0.86, "HSE06": 0.95, "PBEsol": 1.0}, "range_of_the_methods_in_decades": 3.4}}}, "agreement_of_the_methods": "Each of the defect's volumes and slopes has 3 methods. Of the 12 that aren't close to zero, they differ on the sign of 1 (the migration volume), and their range is a median 13% of the largest size.", "series_in_r²SCAN": {"hydrostatic_pressure": {"volume_change_%": [-1.5, 0.0, 1.5], "pressure_GPa": [1.17, 0.0, -1.1], "lowest_form": {"change_in_formation_energy_meV": [-93, 0, 76], "mean_distance_from_Te_to_its_3_nearest_Al_Å": [2.683, 2.692, 2.701], "mean_distance_from_an_empty_site_of_As_to_its_neighbours_Å": [2.091, 2.117, 2.143]}, "saddle": {"change_in_formation_energy_meV": [-85, 0, 65], "mean_distance_from_Te_to_its_4_nearest_Al_Å": [2.68, 2.693, 2.706], "mean_distance_from_an_empty_site_of_As_to_its_neighbours_less_any_that_has_left_its_site_Å": [2.343, 2.367, 2.391]}, "barrier_eV": [2.57, 2.562, 2.55]}, "biaxial_strain_on_(0 0 1)_unless_another_is_named": {"strain_%": [-2.0, -1.0, 0.0, 1.0, 2.0], "stress_GPa": [-2.55, -1.23, 0.0, 1.15, 2.24], "volume_change_per_unit_strain": 1.05, "lowest_form": {"plane": ["(0 0 1)", "(0 0 1)", null, "(0 1 0)", "(0 1 0)"], "change_in_formation_energy_meV": [-502, -236, 0, -26, -60], "mean_distance_from_Te_to_its_3_nearest_Al_Å": [2.689, 2.692, 2.692, 2.702, 2.713], "mean_distance_from_an_empty_site_of_As_to_its_neighbours_Å": [2.101, 2.107, 2.117, 2.14, 2.163]}, "saddle": {"plane": ["(0 0 1)", "(0 0 1)", null, "(0 1 0)", "(0 1 0)"], "change_in_formation_energy_meV": [-583, -275, 0, -125, -275], "mean_distance_from_Te_to_its_4_nearest_Al_Å": [2.669, 2.681, 2.693, 2.708, 2.722], "mean_distance_from_an_empty_site_of_As_to_its_neighbours_less_any_that_has_left_its_site_Å": [2.339, 2.352, 2.367, 2.384, 2.403]}, "barrier_eV": [2.482, 2.523, 2.562, 2.463, 2.347]}, "uniaxial_stress_along_[1 1 0]_unless_another_is_named": {"strain_%": [-1.0, 0.0, 1.0], "stress_GPa": [-1.2, 0.0, 1.15], "volume_change_per_unit_strain": 0.52, "lowest_form": {"direction": ["[1 1 0]", null, "[0 1 -1]"], "change_in_formation_energy_meV": [-128, 0, -33], "mean_distance_from_Te_to_its_3_nearest_Al_Å": [2.689, 2.692, 2.692], "mean_distance_from_an_empty_site_of_As_to_its_neighbours_Å": [2.112, 2.117, 2.128]}, "saddle": {"direction": ["[1 1 0]", null, "[1 0 -1]"], "change_in_formation_energy_meV": [-148, 0, -90], "mean_distance_from_Te_to_its_4_nearest_Al_Å": [2.687, 2.693, 2.701], "mean_distance_from_an_empty_site_of_As_to_its_neighbours_less_any_that_has_left_its_site_Å": [2.361, 2.367, 2.375]}, "barrier_eV": [2.543, 2.562, 2.506]}}, "run_times": ["r²SCAN relaxation and search for lower states of the perfect supercell, in the DFT code (256 atoms): 180 s on 32 vCPUs (AMD EPYC).", "r²SCAN relaxation and search for lower states, in the DFT code (255 atoms): 642 s on 32 vCPUs (AMD EPYC 9755).", "r²SCAN relaxations and searches for lower states under strain of the perfect supercell, in the DFT code, 6 runs (256 atoms): 357 to 1,077 s each on 32 vCPUs (AMD EPYC, Intel Xeon).", "r²SCAN relaxations and searches for lower states under strain, in the DFT code (255 atoms): 4,844 s on 32 vCPUs (AMD EPYC 9755).", "r²SCAN saddle search and search for lower states, in the DFT code (255 atoms): 2,175 s on 32 vCPUs (Intel Xeon 6975P-C).", "r²SCAN saddle searches and searches for lower states under strain, in the DFT code (255 atoms): 5,589 s on 32 vCPUs (AMD EPYC 9755).", "HSE06 relaxation and search for lower states of the perfect supercell, in the DFT code (256 atoms): 62 s on one H200.", "HSE06 relaxation and search for lower states, in the DFT code (255 atoms): 80 s on one H100.", "HSE06 saddle search and search for lower states, in the DFT code (255 atoms): 89 s on one H100.", "PBEsol relaxation and search for lower states of the perfect supercell, in the DFT code (256 atoms): 256 s on 16 vCPUs (AMD EPYC).", "PBEsol relaxation and search for lower states, in the DFT code (255 atoms): 486 s on 16 vCPUs (Intel Xeon 6975P-C).", "PBEsol saddle search and search for lower states, in the DFT code (255 atoms): 503 s on 16 vCPUs (Intel Xeon 6975P-C)."]}